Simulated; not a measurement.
{"formula": "Pd2N2F3", "space_group": "C2/m", "property": "relaxed structure and formation energy", "method": {"name": "r²SCAN+rVV10", "program": "dft", "known_error": "On layered crystals in our tests, it missed measured formation enthalpies by 0.08 eV per atom and volumes by 1.9% on average; but in 131 F-rich crystals, r²SCAN+rVV10, mostly without a U, made every volume smaller than the measured one, by 6% on average. Its competing phases and elements may have used any of our builds. Put on one zero, their energies agreed within 0.13 meV per atom in nine of ten, but about one magnetic run in fifty ended in another state."}, "notes": ["The hull is built from a list of measured and predicted phases of these elements, in the same method. Most of those were relaxed by a learned potential and then loosely by DFT, which in a few left the potential's cell as it was.", "In our tests the cohesive energies of 22 transition metals missed by 0.4 eV per atom on average, and a compound carries its elements' errors in proportion.", "A label such as F1 counts that element's sites, in the structure's order.", "The formation energy is relative to fcc Pd (ferromagnetic in r²SCAN+rVV10, unlike the real metal; the moments lower that metal by about 10 meV per Pd atom), N₂ molecules and F₂ molecules.", "Our list of phases has no other structure of this formula, so none was compared.", "Its gap is called direct or indirect in the zone of the magnetic cell, which is twice as large as the crystal's primitive cell and folds its bands.", "Without a U, the gap in r²SCAN+rVV10 of a compound with moments on an open d shell can be several times too narrow.", "r²SCAN+rVV10 can choose the wrong magnetic order, or give one to a crystal that really has none."], "values": {"formation_energy_eV_per_atom": -0.774, "energy_above_hull_meV_per_atom": 158, "cohesive_energy_eV_per_atom": 3.79, "band_gap_eV": 0.44, "gap_is_direct": false, "least_direct_gap_eV": 0.5, "density_g_per_cm3": 4.68, "volume_Å3_per_atom": 15.11, "magnetic_order": "antiferromagnetic", "kind_of_order_is_decided_in_this_method": true, "net_moment_μB_per_formula_unit": 0.0, "dimensions_of_bonding": 3, "is_polar": false, "nearest_neighbours_Å": {"N–N": 1.11, "Pd–N": 1.93, "Pd–F": 2.04}, "neighbours": {"Pd": "1 N at 1.93 Å, 3 F (1 at 2.04, 1 at 2.05 and 1 at 2.09 Å) and 3 Pd (2 at 3.08 and 1 at 3.14 Å) [PdNF₃ square, angles 81 to 99°]", "N": "1 N at 1.11 Å and 1 Pd at 1.93 Å (N–N–Pd 169°)", "F1": "2 Pd at 2.04 Å (180° apart)", "F2": "2 Pd at 2.05 and 2.09 Å (99° apart)"}, "lowest_mixture_of_other_formulas": [{"formula": "PdF2", "space_group": "Pa-3", "share_of_atoms": 0.643, "formation_energy_eV_per_atom": -1.429, "structure_is_from": "the Materials Project"}, {"formula": "N2", "space_group": "P4_2/mnm", "share_of_atoms": 0.286, "formation_energy_eV_per_atom": -0.047, "structure_is_from": "the Materials Project"}, {"formula": "Pd", "share_of_atoms": 0.071}], "energy_above_that_mixture_meV_per_atom": 158}, "structure": {"cell": {"a": 6.68, "b": 5.425, "c": 6.08, "beta": 106.27}, "sites": [["Pd", "4i", 0.2585, 0, 0.8833], ["N", "4i", 0.0663, 0, 0.5789], ["F", "2a", 0, 0, 0], ["F", "4i", 0.4612, 0, 0.2057]], "relaxed_in": "r²SCAN+rVV10", "before_relaxation": {"source": "a calculated one from the Alexandria database", "space_group": "P-1", "cell": {"a": 4.303, "b": 5.065, "c": 5.818, "alpha": 89.89, "beta": 78.66, "gamma": 87.38}, "sites": [["Pd", "2i", 0.3691, 0.2454, 0.8798], ["N", "2i", 0.4714, 0.059, 0.5845], ["F", "1a", 0, 0, 0], ["F", "2i", 0.2856, 0.4594, 0.1861]]}}, "notes_on_the_results": {"notes": ["DFT reaches this structure both by itself and after a learned potential has taken the relaxation's first steps. No distortion of lower symmetry was looked for, except any that an order of spins or orbitals brings, so the crystal may be unstable against one.", "The crystal's relaxation began in space group P-1 with 7 atoms in the primitive cell, and ended within 0.03 Å of the higher symmetry of space group C2/m.", "Through its 1 N and 3 F, Pd shares an edge with 1 Pd, and a corner with 1 Pd (Pd–F–Pd 180°).", "The crystal's strongest bonds, judged by their lengths, formed layers before its relaxation, and now form a three-dimensional network. A bond that joins them, Pd–Pd, has shortened from 4.03 to 3.08 Å.", "The PdF₂ in the mixture lies 18 meV per atom below its usual form, which is in space group P4_2/mnm (COD 2310524)."]}, "run_times": {"relaxation_and_ground_state": ["The learned potential PET-MAD, first guess at the structure, which DFT may not use (7 atoms): 16 s on 4 vCPUs (Intel Xeon).", "r²SCAN+rVV10 single point, 2 runs (7 atoms, spin-polarised): 10 s (90 k-points) and 10 s (72 k-points) on 4 vCPUs (AMD EPYC).", "r²SCAN+rVV10 single point, 29 runs: from 4 s (7 atoms, 480 k-points, spin-polarised, light settings) to 31 s (28 atoms, 144 k-points, spin-polarised, light settings) on 16 vCPUs (AMD EPYC), summing to 6.4 min.", "r²SCAN+rVV10 relaxation, 17 runs: from 5 s (7 atoms, 96 k-points, spin-polarised, 2 steps) to 47 s (14 atoms, 180 k-points, spin-polarised, 12 steps) on 16 vCPUs (AMD EPYC), summing to 7.0 min.", "r²SCAN+rVV10 single point, 2 runs (7 atoms, spin-polarised, light settings): 52 s (405 k-points) and 63 s (350 k-points) on 16 vCPUs (AMD EPYC).", "r²SCAN+rVV10 single point with band energies, 3 runs (14 atoms, 480 k-points, spin-polarised): from 28 s (bands at 30 k-points) to 45 s (bands at 314 k-points) on 16 vCPUs (AMD EPYC), summing to 1.8 min.", "Together these used 4.6 vCPU-hours."]}}